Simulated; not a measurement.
{"step": "Rh(C2H5)F5* → RhF5* + C2H5*", "face": "Rh(111)", "about": "Part of a network of reactions for the thermal atomic layer deposition of Rh on itself. The slab was cut from the crystal at rev-vdW-DF2's lattice (a = 3.811 Å), and is 6.6 Å thick, with its lowest 50% of atoms held. In rev-vdW-DF2's tests of this slab with Cl, CO and an adatom, a finer k-mesh than the energies' moved an energy of adsorption by up to 0.01 eV (0.6%), a wider cell (where the site was the same) by 0.04 eV (2.1%), and more held layers by 0.06 eV (3.0%), where the percentages are of those energies' mean size. The clean slab has no moment in rev-vdW-DF2, but r²SCAN+rVV10 has a magnetic state that is 3 meV an atom lower, which isn't used.", "method": "Plane-wave PAW DFT in our DFT code. rev-vdW-DF2 made the structures and vibrations, from starts that learned potentials proposed, and r²SCAN+rVV10, optB88-vdW and RPBE are single points on those structures. optB88-vdW is close kin to rev-vdW-DF2, so their agreement shows little, and RPBE has no dispersion, so it binds large fragments too weakly. A star marks what is adsorbed. Each fragment is alone in its cell on a clean face, where a film that grows is crowded and rough. Energies are electronic, with no zero-point energy unless they say so. The slab is Rh64, with its lowest 32 atoms held, in a cell of 1.01 nm² by 25 Å, with a dipole correction. Its k-mesh is 2×2 shifted for structures and 3×3 shifted for energies, which are extrapolated from a Gaussian smearing of 0.2 eV. Each energy had a search for lower electronic states. rev-vdW-DF2's also tested for a magnet, and the other methods have spin only where it found one. Wavenumbers are with the slab held still, so by the reduced mass the stretch of a bond to one of its atoms is too low, by up to about half where that atom is much the lighter. Reactants and products are each at their lowest found, and apart, from runs that aren't among those timed here. Atoms count as bonded within 1.22 times the sum of their covalent radii plus 0.1 Å, and hollows of different stacking aren't told apart.", "search": "The learned potential PET-MAD began 18 scans and 40 guesses with the bonds half made, and refined the lowest, which it also tried at 24 other places. Another learned potential climbed from 32 copies of the lowest tops. DFT tried 3 of the lowest paths, and a lower one may exist. Moves between sites and conformers are taken to be faster than the step. One calculator jumped between all these structures, which is the likely cause of any warning on its trajectory's energy.", "known_errors": ["Against 15 barriers of small molecules on Ru, Rh, Ir and NiAl, derived from measurements (three are those of functionals that match molecular beams, one of them RPBE), the mean absolute error was 0.41 eV (46% of the mean size) in rev-vdW-DF2, 0.50 (55%) in r²SCAN+rVV10, 0.35 (39%) in optB88-vdW and 0.16 (18%) in RPBE. On average rev-vdW-DF2 put the 7 from the gas 0.56 eV (77%) too low, the 5 splittings on the surface 0.29 eV (31%) too low and the 3 recombinations 0.28 eV (22%) too high. In rev-vdW-DF2, 29 differences between them of over 0.2 eV (0.87 on average) were 58% off, and 86% had the right sign. So rev-vdW-DF2 missed our pass mark (0.2 eV and 25%, with differences under 50% off and 85% right in sign). RPBE met it. Trends between faces are barely tested. No measured case had a halogen, a precursor or a large ligand, or was on Mo or a silicide.", "In all 26 whole reactions that were checked against tabulated enthalpies (of metal halides, carbonyls and RuO₄), all four methods put the way from the gaseous precursor to the film too far uphill, by a mean 1.6 to 1.9 eV a molecule (47% to 57% of the mean size). Their spread doesn't show this error, and how it's shared among the steps is unknown.", "A random 162 steps were searched again on PET-MAD alone, about three times as hard and from another seed. In rev-vdW-DF2 its top was over 0.1 eV lower (about 14% of a typical barrier) in 24, and that much higher in 11. Only 10 of the lower ones were converged saddles that lead to the products, and those were at most 0.5 eV lower.", "As a test of the program alone, VASP made r²SCAN+rVV10 single points on the same structures for 1099 steps of smaller fragments without spin. Its barriers differed from our DFT code's by a mean 0.004 eV (0.6% of their mean size), and by at most 0.03."], "outcome": "The top is a saddle that was converged on DFT's forces, with a negative curvature along its mode. DFT relaxations from its two sides gave the structures before and after it. Those could stop at 0.05 eV/Å, so either may be a shelf and no true minimum.", "top_above_the_reactants_eV": {"r²SCAN+rVV10": 1.17, "optB88-vdW": 1.37, "RPBE": 1.75}, "reaction_energy_eV": {"rev-vdW-DF2": -0.42, "optB88-vdW": -0.34, "RPBE": 0.12, "signs": "differ, but only by RPBE's"}, "rates": {"about": "By transition-state theory, at kT/h over the highest in free energy of the top and the two sides, with no tunnelling, diffusion or count of equivalent paths. Where two fragments meet, a constant is per site, and is to be multiplied by both coverages. The adsorbate's atoms vibrate harmonically on a rigid slab, with imaginary modes and those under 50 cm⁻¹ raised to that, which understates the entropy of what is loosely bound.", "°C": [200, 300, 400], "forward": {"rev-vdW-DF2_zero_point_change_to_the_top_eV": -0.1, "rev-vdW-DF2_prefactor_over_the_top_at_300_°C_per_s": "1.2e+12", "log10_rate_constant_per_s": {"rev-vdW-DF2": [-1.3, 1.0, 2.7], "r²SCAN+rVV10": [0.6, 2.6, 4.1], "optB88-vdW": [-1.5, 0.9, 2.6], "RPBE": [-5.6, -2.5, -0.3], "range": [6.2, 5.1, 4.4], "range_without_RPBE": [2.1, 1.7, 1.5]}}, "backward": {"rev-vdW-DF2_zero_point_change_to_the_top_eV": -0.05, "rev-vdW-DF2_prefactor_over_the_top_at_300_°C_per_s": "1.7e+12", "log10_rate_constant_per_s": {"rev-vdW-DF2": [-6.1, -2.9, -0.6], "r²SCAN+rVV10": [-7.6, -4.2, -1.7], "optB88-vdW": [-5.3, -2.3, -0.1], "RPBE": [-4.6, -1.7, 0.4], "range": [3.0, 2.5, 2.1], "range_without_RPBE": [2.3, 1.9, 1.6]}}}, "in_rev-vdW-DF2": {"apart": {"Rh(C2H5)F5*": "F to 1 Rh (×3)", "RhF5*": "Rh to 2 Rh; F to 1 Rh (×4)", "C2H5*": "C to 1 Rh"}, "along_the_path": {"before": {"eV_against_the_top_on_the_structures_mesh": 0.0, "parting_Rh1–C2_Å": 2.33, "bonded": "C to 1 Rh; F to 1 Rh (×3)"}, "top": {"eV_against_the_top_on_the_structures_mesh": 0.0, "parting_Rh1–C2_Å": 2.5, "bonded": "C to 1 Rh; F to 1 Rh (×3)"}, "after": {"eV_against_the_top_on_the_structures_mesh": -0.85, "parting_Rh1–C2_Å": 3.95, "bonded": "C to 1 Rh; F to 1 Rh (×3)"}}, "at_the_top": {"bonds_to_the_slab_Å": {"C2–Rh(s)": [2.08], "F10–Rh(s)": [2.0], "F11–Rh(s)": [2.0], "F13–Rh(s)": [2.14]}, "own_bonds_Å": {"Rh1–C2": 2.5, "Rh1–H4": 1.7, "C2–H4": 1.22, "C2–C5": 1.51, "Rh1–F9": 1.89, "Rh1–F10": 2.06, "Rh1–F11": 2.06, "Rh1–F12": 1.9, "Rh1–F13": 2.11}, "bader_charge_e": -1.25, "bader_charges_e": {"Rh1": 1.48, "C2": -0.14, "C5": 0.03, "F9": -0.51, "F10": -0.58, "F11": -0.58, "F12": -0.52, "F13": -0.59}, "work_function_eV": {"clean": 5.43, "with_it": 6.75}, "d_band_centre_of_the_bonded_atoms_when_clean_eV": -1.77, "largest_move_of_a_slab_atom_Å": 0.37, "wavenumbers_cm-1": "73i 30 57 64 77 100 118 151 169 176 196 207 215 228 237 270 314 318 341 421 483 488 585 593 642 808 949 981 1038 1153 1342 1371 1406 1553 1915 2883 2890 2947 2962", "structure_Å": "Rh1 0.00 0.00 2.94; C2 -0.16 -2.45 2.44; H3 0.69 -3.12 2.68; H4 0.26 -1.65 3.27; C5 -1.48 -2.94 3.00; H6 -1.49 -2.90 4.10; H7 -1.65 -3.99 2.69; H8 -2.33 -2.33 2.66; F9 1.36 0.23 4.24; F10 1.78 -0.07 1.91; F11 -1.79 -0.07 1.92; F12 -1.36 0.08 4.27; F13 -0.03 1.99 2.24; Rh(s) -0.04 -2.39 0.37; Rh(s) 1.34 -0.08 -0.04; Rh(s) -1.41 -0.07 -0.04; Rh(s) -0.03 2.28 0.12"}}, "doubts": ["Some of these results are doubtful; see the notes after them."], "notes_on_the_results": {"doubts": ["Rh(C2H5)F5* has a moment, but r²SCAN+rVV10 would make the whole slab a magnet. So that method ran without spin, and its energy includes rev-vdW-DF2's change with spin, of -0.11 eV."]}, "run_times": ["a search for a fragment's poses with the learned potential PET-MAD (77 atoms): 1,093 s on 16 vCPUs (Intel Xeon).", "a search for a step's saddles with the learned potential PET-MAD (77 atoms): 1,838 s on 16 vCPUs (AMD EPYC).", "rev-vdW-DF2 search for a saddle and its ends in our DFT code, with the learned potential PET-MAD choosing the steps, 2 runs (77 atoms): 463 to 1,916 s each on 16 vCPUs (AMD EPYC).", "rev-vdW-DF2 relaxation of a slab in our DFT code (64 atoms): 27 s on 16 vCPUs (AMD EPYC).", "rev-vdW-DF2 single point on a slab in our DFT code, with a search for lower electronic states, 3 runs (64 to 77 atoms): 18 to 1,348 s each on 16 vCPUs (AMD EPYC, Intel Xeon).", "r²SCAN+rVV10 single point on a slab in our DFT code, with a search for lower electronic states, 2 runs (64 to 77 atoms): 101 to 369 s each on 16 vCPUs (AMD EPYC, Intel Xeon).", "optB88-vdW single point on a slab in our DFT code, with a search for lower electronic states, 2 runs (64 to 77 atoms): 40 to 55 s each on 16 vCPUs (AMD EPYC).", "RPBE single point on a slab in our DFT code, with a search for lower electronic states, 2 runs (64 to 77 atoms): 29 to 96 s each on 16 vCPUs (AMD EPYC, Intel Xeon).", "searches for saddles and their ends with a learned potential, and not DFT (77 atoms): 36 s on one shared H100.", "rev-vdW-DF2 force constants of an adsorbate by finite differences in our DFT code, 3 runs (77 atoms): 542 to 1,123 s each on 16 vCPUs (AMD EPYC)."]}